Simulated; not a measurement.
{"formula": "PrBi2O4Br", "space_group": "P4/mmm", "property": "refractive index and optical absorption", "method": {"name": "r²SCAN by independent particles, moved to HSE06's gap, without excitons, local fields, phonons or spin–orbit coupling", "program": "our DFT code"}, "notes": ["If p, d or f levels of Bi form a band edge, spin–orbit coupling mixes them, which can brighten a weak or forbidden transition, though not one that parity forbids, and can shrink the spread between polarisations. The 4f electrons of Pr are held in the core, so every transition from or to them is missing, and the real crystal can absorb light below these onsets.", "The onsets share the error of HSE06's gap. In our tests on 56 compounds of Tl, Pb or Bi, HSE06 without spin–orbit coupling missed the measured gap by 0.5 eV on average, and was usually too wide.", "The remaining notes are on the crystal's structure and ground state.", "Pr is calculated as trivalent, with its 4f electrons held in the core, so their moment and levels are left out. Its PAW file is pslibrary's, regenerated with an added f projector that was set by agreement with VASP.", "Pr's filled 4f level can really lie above the anions' bands, and narrow the gap greatly.", "The gap in r²SCAN is typically 20 to 30% too narrow, by our tests.", "With spin–orbit coupling a gap in r²SCAN is usually too narrow, so it needn't be nearer the real one than the gap without.", "The ground state's values with spin–orbit coupling are our DFT code's without it, plus the changes that VASP finds in r²SCAN, since our DFT code can't add it with our PAW files that hold 4f electrons in the core."], "caution": "Some of these results are doubtful; see the notes after them.", "structure": {"cell": {"a": 3.96, "c": 9.371}, "sites": [["Pr", "1a", 0, 0, 0], ["Bi", "2h", 0.5, 0.5, 0.2731], ["O", "4i", 0, 0.5, 0.1592], ["Br", "1b", 0, 0, 0.5]], "relaxed_in": "r²SCAN", "starting_structure": "a measured one from the Crystallography Open Database"}, "values": {"refractive_index_at_long_wavelengths": 2.28, "electronic_permittivity": 5.21, "refractive_index_at_589_nm": 2.39, "refractive_index_at_589_nm_by_polarisation": {"across c": 2.43, "along c": 2.29}, "birefringence_at_long_wavelengths": 0.132, "birefringence_at_589_nm": 0.148, "abbe_number": null, "onset_of_direct_absorption_at_1_per_μm_eV": 3.02, "onset_above_band_gap_eV": 0.92, "onset_of_direct_absorption_at_10_per_μm_eV": 4.1, "direct_absorption_at_589_nm_per_μm": 0, "efficiency_of_an_ideal_solar_cell_0.5_μm_thick_by_direct_absorption_percent": 3.2}, "ground_state": {"method": "r²SCAN", "program": "our DFT code", "energy_above_hull_meV_per_atom": 0, "magnetic_order_without_4f_moments": "none"}, "notes_on_the_results": {"notes": ["Every transition is moved up by 0.65 eV, which makes the least direct gap 2.81 eV, as in HSE06. The band gap in HSE06 is 2.10 eV, and without phonons nothing is absorbed between the two.", "The transition across r²SCAN's least direct gap, at Γ, is weak: its Kane energy 2|p|²/m is 0.55 eV, as a mean over polarisations (0.00 across c and 1.7 along c). The first transition at that point whose mean Kane energy is 1 eV or more lies 0.50 eV higher.", "Some polarisation reaches 1 per μm at 2.85 eV, and at 3.30 eV all of them do, a spread of 0.45 eV. By axis, it is first reached at 3.30 eV across c and 2.85 eV along c.", "Up to 10 eV, the mean ε₂, smoothed, has a peak of 9.6 at 6.7 eV.", "The mean index rises by 0.0883 from 656 to 486 nm, for an Abbe number of 15.7, which doesn't count, since with phonons the crystal would absorb some of that light across its indirect gap.", "Sunlight (AM1.5G) offers 12.4 mA/cm² above the band gap of 2.10 eV, of which a film 500 nm thick on a mirror, with no reflection at its front, absorbs 2.0 by direct transitions. With only the radiative loss of a perfect absorber with that gap, a film's efficiency would be 3.2%. With so indirect a gap a real film also absorbs with a phonon's help, as silicon does, and could be far more efficient.", "Spin–orbit coupling, which is left out, narrows the least direct gap by an estimated 0.14 eV, and may move the onsets by as much.", "The remaining notes are on the crystal's structure and ground state.", "The ground state's band edges weren't searched for again with spin–orbit coupling, so its gap with that may be too wide."], "on_the_method": {"known_error": "We have no test with 4f electrons held in the core, and in our tests on 54 other crystals with direct gaps over 1.2 eV, it missed the refractive index measured below the gap by 3% on average."}}, "run_times": {"this_property": ["Our DFT code, HSE06 single point with band energies (8 atoms, 64 k-points, bands at 1 k-point): 32 s on 16 vCPUs (AMD EPYC).", "Our DFT code, r²SCAN single point with independent-particle optics, 2 runs (8 atoms, 100 k-points): 12 s (1 k-point for the optics, 19 empty bands) and 95 s (35 empty bands) on 4 vCPUs (AMD EPYC).", "Together these used 16 vCPU-minutes."]}}